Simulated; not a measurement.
{"material": "rutile TiO₂ with 1 In for Ti and 1 interstitial Li in 8 formula units, in the lowest arrangement found, stress-free", "wanted": "its energy against competing phases", "series": ["rutile TiO₂ with 1 M for Ti and 1 interstitial Li in 8 formula units, in the lowest arrangement found, stress-free: M changes", "rutile TiO₂ with 1 In for Ti in 8 formula units, made neutral, in the lowest arrangement found, stress-free: what makes it neutral changes", "rutile TiO₂ with n times 1 In for Ti and 1 interstitial Li, in the lowest arrangement found, stress-free: the share changes"], "method": "Plane-wave PAW DFT in VASP 6.6.1 (a patched build, r10), at 0 K and without spin, in a neutral periodic cell, Ti₇InLiO₁₆. It has a cutoff of 600 eV, mostly the GW potentials, a correction for Pulay stress, and 16 k-points, moved a quarter of a step off Γ. The learned potential PET-MAD relaxed all 3 distinct arrangements of the added and missing atoms. It then searched for distortions from 40 shaken starts, and PBEsol relaxed its lowest 2 minima and went on from the lowest. As the cell repeats, its added In and Li atoms form endless rows of sites under 4.7 Å apart. Each functional relaxed the atoms and the lattice itself, and went on downhill wherever a vibration at Γ was unstable, alone or with a strain, whose stiffness was taken from the learned potential. So only distortions with this cell's period were tried. Each other phase has its own search and relaxations, in a cell and on a k-mesh of its own. HSE06's energies are for the r²SCAN+rVV10 structures, as PBEsol's on a fine k-mesh plus the hybrid's change from it on a coarse one.", "definitions": "A formula unit is that of the undoped host, TiO₂, with its share of any added or missing atoms. Energies have no zero-point or thermal part, and no surfaces. A cell's framework is the bonds of the cations on Ti's sites, up to 1.3 times each one's mean length. The cell counts as its phase while it keeps most of the ideal framework's bonds, gains few others, and keeps roughly its shape, so it may be tilted, distorted, or rebuilt around a dopant. Coordinations are Hoppe's effective ones.", "known_errors": ["Against measurements, where the first method is judged by marks that were set beforehand.", "The enthalpy from undoped rutile to anatase, brookite and α-PbO₂-type TiO₂, in r²SCAN+rVV10, PBEsol, the LDA and HSE06: 3 changes are off by 169%, 287%, 240% and 305% of their mean size (mark 50%); the sign is right in 0, 0, 0 and 0 of 3 (mark 100%). That misses.", "Every method here puts undoped anatase, brookite and α-PbO₂-type TiO₂ below rutile, though all three are measured to lie above it.", "In four cases, finer k-meshes moved these energies by up to 1.5 meV per formula unit (6% of that difference), and HSE06's by up to 4 meV (1% of that one).", "A doped cell is one arrangement, and not an average over them. So the arrangement, and the cell's shape, can decide the sign of a change, and of a trend with the share.", "The learned potential slightly favours polar forms. Of the first 135 cells that were searched again from another seed, two ended lower, by 1 and 4 meV per formula unit. "], "the anatase phase's energy over the rutile one's, in meV per formula unit": {"r²SCAN+rVV10": 12.1, "PBEsol": -40.0, "LDA": -15.7, "HSE06": -67.4, "methods_agree_on_the_sign": "no"}, "changes": {"from": "rutile TiO₂, stress-free", "the anatase phase's energy over the rutile one's, in meV per formula unit": {"r²SCAN+rVV10": 16.4, "PBEsol": 22.8, "LDA": 18.9, "HSE06": 23.9, "methods_agree_on_the_sign": "yes"}}, "each_phase_in_r²SCAN+rVV10": {"rutile": {"space_group": "P1", "a_b_c_A": [4.623, 4.762, 2.973], "volume_per_formula_unit_A3": 32.71, "mean_bond_A_and_coordination": {"Ti": [1.942, 5.5], "In": [2.136, 6.0], "Li": [1.935, 5.0]}, "framework's_bonds": {"ideal": 48, "lost": 0, "new": 0}, "largest_shift_from_an_ideal_site_A": 0.3, "HSE06_gap_eV": 3.8}, "anatase": {"space_group": "Cm", "a_b_c_A": [3.822, 3.851, 9.659], "volume_per_formula_unit_A3": 35.54, "mean_bond_A_and_coordination": {"Ti": [1.948, 5.8], "In": [2.119, 5.9], "Li": [1.945, 4.5]}, "framework's_bonds": {"ideal": 48, "lost": 0, "new": 0}, "largest_shift_from_an_ideal_site_A": 0.47, "HSE06_gap_eV": 3.52}}, "run_times": ["a search with the learned potential PET-MAD, 2 runs (25 atoms): 102 to 149 s each on 16 vCPUs (Intel Xeon).", "PBEsol relaxation in VASP, 7 runs (25 atoms): 171 to 546 s each on 16 vCPUs (AMD EPYC, Intel Xeon).", "PBEsol forces on displaced atoms in VASP, 16 runs (25 atoms): 811 to 1,479 s each on 16 vCPUs (AMD EPYC, Intel Xeon).", "r²SCAN+rVV10 relaxation in VASP, 3 runs (25 atoms): 969 to 1,353 s each on 16 vCPUs (AMD EPYC, Intel Xeon).", "PBEsol permittivity and Born charges by perturbation theory in VASP, 3 runs (25 atoms): 1,403 to 2,153 s each on 16 vCPUs (AMD EPYC, Intel Xeon).", "r²SCAN+rVV10 forces on displaced atoms in VASP, 9 runs (25 atoms): 821 to 1,312 s each on 16 vCPUs (AMD EPYC, Intel Xeon).", "r²SCAN+rVV10 relaxation under constant forces in VASP, 3 runs (25 atoms): 1,133 to 2,119 s each on 16 vCPUs (AMD EPYC).", "r²SCAN+rVV10 levels on a fine mesh in VASP (25 atoms): 525 s on 16 vCPUs (AMD EPYC).", "PBEsol relaxation under constant forces in VASP, 2 runs (25 atoms): 444 to 485 s each on 16 vCPUs (AMD EPYC).", "PBEsol levels on a fine mesh in VASP, 3 runs (25 atoms): 238 to 386 s each on 16 vCPUs (AMD EPYC, Intel Xeon).", "LDA relaxation in VASP, 2 runs (25 atoms): 249 to 680 s each on 16 vCPUs (AMD EPYC).", "LDA forces on displaced atoms in VASP, 7 runs (25 atoms): 207 to 874 s each on 16 vCPUs (AMD EPYC, Intel Xeon).", "LDA permittivity and Born charges by perturbation theory in VASP (25 atoms): 1,630 s on 16 vCPUs (AMD EPYC).", "LDA relaxation under constant forces in VASP, 2 runs (25 atoms): 506 to 865 s each on 16 vCPUs (AMD EPYC).", "LDA levels on a fine mesh in VASP (25 atoms): 268 s on 16 vCPUs (AMD EPYC).", "HSE06 single point in VASP, 2 runs (25 atoms): 826 to 846 s each on 32 vCPUs (AMD EPYC).", "dielectric-dependent hybrid single point in VASP (25 atoms): 583 s on 32 vCPUs (Intel Xeon)."]}